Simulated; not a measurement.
{"material": "amorphous Hf₆₄Lu₃₆ oxide", "nominal_atomic_percent": {"Hf": 22.7, "Lu": 12.77, "O": 64.54}, "how_its_cells_were_made": "The learned potential PET-MAD-S 1.6 cooled 6 melts of about 100 atoms (starting temperature 4300 to 4500 K) at 97 to 280 K/ps, with its pressure corrected to DFT's, to 45% of their starting temperature, and then to 300 K in a few ps. VASP, in r²SCAN+rVV10 without spin, then relaxed each glass's atoms and volume at 0 K. Springs kept the hot anions from pairing. So fast a quench leaves more disorder than a real glass has, and the composition may really crystallise or unmix.", "cell": "Number 4 of 6. One cell's values scatter about the glass's.", "atoms_in_the_cell": {"Hf": 23, "Lu": 12, "O": 64}, "structure": {"method": "A learned potential's quench, last relaxed in r²SCAN+rVV10 by our DFT code.", "cubic_cell_side_angstrom": 10.75, "positions_angstrom": {"Hf": [[8.25, 1.38, 6.9], [2.78, 0.53, 10.28], [6.37, 7.78, 3.77], [9.74, 0.04, 3.75], [4.55, 9.22, 5.84], [5.47, 2.9, 6.38], [4.94, 5.88, 6.61], [2.69, 0.08, 3.37], [2.91, 3.45, 4.01], [2.65, 0.74, 6.67], [5.92, 0.68, 3.9], [6.51, 3.54, 9.52], [3.54, 8.33, 8.89], [0.02, 1.9, 1.44], [7.6, 1.04, 1.32], [8.65, 8.87, 0.89], [9.23, 5.1, 0.58], [0.97, 8.13, 0.92], [1.6, 4.71, 1.15], [10.21, 3.42, 8.69], [9.6, 7.22, 8.98], [8.59, 5.42, 6.39], [0.81, 8.66, 6.13]], "Lu": [[4.76, 2.41, 1.36], [6.09, 6.37, 0.71], [0.09, 10.53, 8.88], [10.49, 6.46, 3.76], [3.03, 3.69, 8.71], [1.26, 5.69, 6.68], [8.32, 8.6, 6.31], [10.72, 2.88, 5.31], [4.64, 9.24, 1.32], [6.24, 0.14, 9.12], [8.28, 3.67, 3.12], [3.12, 6.9, 3.32]], "O": [[9.4, 4.64, 4.69], [10.2, 5.48, 8.1], [1.42, 6.52, 2.08], [9.62, 0.94, 5.58], [4.97, 7.77, 7.42], [5.01, 7.07, 2.37], [1.94, 1.69, 4.89], [4.37, 4.24, 5.19], [6.94, 1.95, 5.32], [4.64, 7.57, 10.4], [10.02, 8.77, 7.73], [4.66, 9.67, 3.6], [4.74, 0.56, 5.69], [7.57, 10.34, 7.48], [3.21, 5.5, 7.37], [5.21, 4.29, 8.16], [7.78, 0.12, 3.35], [8.01, 6.96, 7.7], [7.01, 8.39, 1.96], [2.57, 8.78, 2.18], [9.93, 2.16, 3.4], [1.93, 1.15, 8.56], [2.04, 9.13, 10.1], [1.85, 7.73, 7.64], [1.71, 2.83, 2.09], [4.1, 1.81, 3.44], [8.8, 2.74, 1.14], [2.59, 5.0, 10.31], [6.55, 2.06, 7.98], [0.15, 3.55, 10.64], [1.38, 4.47, 4.8], [0.87, 10.52, 6.85], [3.68, 2.42, 7.08], [6.67, 4.74, 6.23], [3.27, 0.42, 1.46], [10.18, 8.86, 10.3], [3.28, 4.75, 2.53], [5.63, 4.34, 0.31], [0.81, 0.18, 2.84], [7.54, 10.19, 10.6], [8.36, 4.26, 9.58], [9.94, 9.13, 4.86], [4.69, 7.2, 4.96], [1.05, 3.55, 7.49], [2.58, 9.67, 5.18], [9.06, 3.39, 6.91], [0.03, 6.38, 10.68], [5.73, 0.34, 1.78], [0.8, 0.73, 0.05], [4.47, 10.07, 9.97], [6.53, 9.27, 5.17], [3.74, 9.96, 7.59], [9.4, 0.08, 1.53], [7.75, 5.38, 1.9], [8.21, 7.03, 10.57], [9.54, 1.48, 8.58], [10.1, 8.18, 2.19], [6.59, 2.43, 2.67], [6.45, 1.83, 10.53], [3.81, 2.25, 10.17], [10.17, 6.82, 5.95], [1.58, 7.17, 4.82], [10.33, 4.78, 2.19], [7.78, 6.88, 4.82]]}}, "density": {"method": "The volume that VASP's r²SCAN+rVV10 gave after the learned potential's quench.", "known_error": "It was 4% from the measured density (root mean square) in 45 oxide glasses and dense films.", "g_per_cm3": 9.66}, "thermal_conductivity": {"method": "Calculated by the harmonic theory of Allen and Feldman, in r²SCAN+rVV10 without spin, by our plane-wave PAW DFT code. That relaxed the cell's atoms again at its volume, to 0.003 eV/Å, and found its force constants by perturbation theory, at 500 eV and Γ. They were interpolated to 4×4×4 wavevectors, with the long-ranged forces of the Born charges. A mode's diffusivity sums its couplings to the others by the heat flux, and we gave that sum's delta function a Gaussian's standard deviation of 1.1 meV, which is four spacings of the lower half of the modes. The modes have Bose–Einstein statistics, and the structure is frozen at every temperature. Anharmonicity, the long free paths of sound waves, any electrons' heat and a film's interfaces are left out.", "known_error": "It usually reads low, and it failed its check on films. For about 55 bulk oxide glasses at room temperature, it gave a median 0.8 of the measured value, and 0.65 to 1.1 for eight in ten. About a quarter of those were measured as diffusivities, which we multiplied by our own heat capacities. For 19 oxide and nitride films the median was 0.8 too, but that range was 0.5 to 1.6, and it predicted the changes between one laboratory's films no better than assuming none. In–Zn and In–Ga–Zn oxides read 0.45 to 0.75, and no oxide of Hf or Zr could be checked. Other temperatures are nearly unchecked, and the cold values can be much lower still, as Si₃N₄'s was at 100 K.", "cautions": ["Some of these results are doubtful; see the notes after them."], "at_300_k_w_per_m_k": 0.832, "along_x_y_and_z_at_300_k_w_per_m_k": [0.814, 0.802, 0.881], "by_temperature_w_per_m_k": {"100 K": 0.415, "150 K": 0.57, "200 K": 0.687, "250 K": 0.772, "300 K": 0.832, "400 K": 0.906, "500 K": 0.947, "600 K": 0.971}, "notes_on_the_results": {"cautions": ["In this cell, the Bragg reflections are near or over our limit for a glass, so there may be some crystalline order."]}}, "dielectric_response": {"method": "Perturbation theory in r²SCAN+rVV10 by our DFT code, on a shifted 2×2×2 mesh, with the ions' part from the harmonic modes at Γ. One soft mode can dominate that part in a cell.", "known_error": "These weren't themselves checked against measurements. In 356 oxide cells both constants were a median 2% above those of a method in VASP, whose static constant erred by about 25% against measured oxides. That one was 1.6 to 1.8 times too high for five of nine films with much La or Zr, and only 0.4 to 0.6 of the four highest measured constants, those of Nb₂O₅, SrTa₂O₆, LaLuO₃ and a bismuth borate.", "electronic_dielectric_constant": 4.29, "static_dielectric_constant": 19.0, "mean_born_charges_e": {"Hf": 4.88, "Lu": 3.78, "O": -2.46}}, "notes_on_the_results": {"remarks": ["1 of the 6 melts showed Bragg peaks at first, and ended amorphous only when cooled again, faster."]}, "run_times": ["r²SCAN+rVV10 relaxation, perturbation theory with a field and Allen–Feldman sums in our DFT code (99 atoms): 814 s on 16 vCPUs (AMD EPYC)."]}